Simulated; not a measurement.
{"formula": "InGaS3", "space_group": "Cmc2_1", "property": "point defect", "of": {"defect": "Si on Ga's site"}, "method": {"name": "r²SCAN+rVV10 supercell at one k-point, searched from several starting structures in PBEsol, corrected for its size, and set against HSE06's band edges", "program": "VASP 6.6.1, with our DFT code for the band edges and the permittivity, and pydefect 0.10.1 for the correction", "known_error": "Twenty donors' levels were 0.15 eV from measured ones on average, but the seven deeper than 0.1 eV were 0.4 off and the worst 1.4; formation energies were 0.5 eV off for Schottky and Frenkel pairs, nearly all in halides, and a like calculation of neutral oxygen vacancies was 0.8 eV off."}, "notes": ["Charges from +1 to −1 were calculated, in a supercell of 50 atoms whose images lie 9.7 Å apart. There, at one mean-value k-point, away from Γ, VASP relaxed eleven defect structures with PBEsol, and then, with r²SCAN+rVV10, the best at each charge that the defect held. A relaxation stops, often at its first step in the second functional, once it is predicted to gain under 4 meV more in the first or 8 meV in the second, and that gain is counted. One that runs out of steps may have up to 50 meV left. The size correction (after Kumagai and Oba) uses a static permittivity of 6.7 to 12.6 by axis.", "The remaining notes are on the crystal's structure and ground state.", "The gap in r²SCAN+rVV10 is typically 20 to 30% too narrow, by our tests."], "caution": "Some of these results are doubtful; see the notes after them.", "structure": {"cell": {"a": 3.763, "b": 19.235, "c": 6.157}, "sites": [["In", "4a", 0, 0.1667, 0], ["Ga", "4a", 0, 0.3856, 0.0555], ["S", "4a", 0, 0.0646, 0.7064], ["S", "4a", 0, 0.2797, 0.2402], ["S", "4a", 0, 0.3969, 0.6948]], "relaxed_in": "r²SCAN+rVV10", "starting_structure": "a calculated one from the Materials Project"}, "values": {"host_band_gap_eV": 2.77, "stable_charges": [1, 0], "further_charges_may_be_stable": true, "transition_levels": [{"charges": "+1/0", "above_valence_band_eV": null, "below_conduction_band_eV": null}], "formation_energy_with_fermi_level_at_valence_band_top_eV": {"+1": -1.55, "0": null, "-1": 4.09}, "formation_energy_with_fermi_level_in_mid_gap_eV": -0.16, "growth_for_these_energies": {"favours_the_defect": "most", "chemical_potentials_from_elements_at_0_K_eV": {"Si": -0.16, "Ga": -0.5}, "in_equilibrium_with": ["solid InSiS₃ (structure by analogy)"]}, "unpaired_electrons": {"+1": 0, "0": 1}}, "ground_state": {"method": "r²SCAN+rVV10", "program": "our DFT code", "energy_above_hull_meV_per_atom": 0, "magnetic_order": "none"}, "notes_on_the_results": {"notes": ["Aligned by the mean electrostatic potential, HSE06's valence-band top lies 0.38 eV below r²SCAN+rVV10's, and its conduction-band bottom 0.14 eV above r²SCAN+rVV10's, whose gap is 2.26 eV with the supercell's settings. Unless it is said below, a deep level stays put while those edges move, so its depth changes by that edge's shift.", "It isn't known whether the defect can turn negative.", "At a charge of +1, it has 4 S at 2.10 to 2.18 Å, where Ga had 4 S at 2.23 to 2.33 Å. At a charge of 0 the defect has the localised electron. 41% of its orbital is on one In, with 14% in all on two S nearby. The In's 6 bonds to S, of 2.54 to 2.75 Å, lengthen by between 0.04 and 0.14 Å.", "At a charge of −1 it or the atoms near it can rearrange, but the best such structure that was found misses being stable by 0.26 eV where it comes nearest: it has 3 S at 2.23 to 2.35 Å, where Ga had 4 S at 2.23 to 2.33 Å (of which 1 S is now 3.00 Å away), and lies 0.6 Å off the site, and one S atom has moved 0.8 Å away from the defect's site.", "The following capture's numbers are only for information, and aren't settled, since the energy of one of its two charges isn't. At a charge of 0 the defect can capture a hole from the valence-band top, which frees 2.61 eV. The atoms then move, by 2.4 amu^½ Å in mass-weighted distance, and give 0.40 eV to phonons, so the emission peaks at 2.20 eV. Of that relaxation, 0.13 eV is the correction for the cell's size, mostly for the ions' polarisation beyond it. The motion and its forces are only those within the cell. By the forces that set off that motion, the phonons' mean energy is 32 meV, and so the Huang–Rhys factor is 13. That makes the band 0.27 eV wide at half its height in the cold, and 0.36 eV at 300 K. The two states' parabolas cross 3.0 eV up, which is the classical barrier to capture without light. Any error in HSE06's gap passes into these energies.", "At a charge of 0 the electron is loosely trapped. In our tests such ones came out up to 1.1 eV deeper than in HSE06, so that charge's energy and levels aren't settled.", "These numbers aren't settled, and are only for information. With the Fermi level at the valence-band top, the formation energy came out at 1.06 eV at a charge of 0. A localised carrier's energy is from an orbital of the distorted cell without it, and moves with its band edge from r²SCAN to HSE06. Counted from the valence-band top, the runs put the level (+1/0) at 2.61 eV.", "With the Fermi level less than 1.55 eV above the valence-band top its energy is below zero, so it would form until it had pushed the Fermi level back.", "Only the nearest neighbours are listed, so longer bonds may be left out. HSE06 often makes so wide a gap too narrow, by a few tenths of an eV or, in the widest, by over 2 eV, so levels may lie further from one edge or both than is given, and one just inside the true gap may be missed. The edges' error also passes into the formation energies of charged states, and of those with a shallow or localised carrier."]}, "run_times": {"this_property": ["Our DFT code, r²SCAN single point, 2 runs (10 atoms): 9 s (40 k-points) and 22 s (200 k-points) on 4 vCPUs (AMD EPYC).", "Our DFT code, r²SCAN single point with band energies, 3 runs (10 atoms): from 12 s (40 k-points, bands at 14 k-points) to 25 s (40 k-points, bands at 63 k-points) on 4 vCPUs (AMD EPYC), summing to 50 s.", "Our DFT code, HSE06 single point with band energies (10 atoms, 48 k-points, bands at 4 k-points): 66 s on 16 vCPUs (AMD EPYC).", "Our DFT code, r²SCAN DFPT Γ-point phonons, permittivity and Born charges with their ground state (10 atoms, 60 k-points, further k-points of its own for the field's response): 38 s on 16 vCPUs (AMD EPYC).", "pydefect, finite-size charge corrections, 18 runs: 2 to 3 s each on 4 vCPUs (AMD EPYC), summing to 45 s.", "Its runs, timed or not, include those on the perfect crystal, and any on an element, but not those behind its hull of competing phases."]}}